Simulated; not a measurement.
{"material": "amorphous Si₉₅K₅ oxide", "family": "silicate glasses and oxynitrides", "design": {"base": "Si", "second": "K", "second_percent": 5, "third": null, "third_percent": 0, "fourth": null, "fourth_percent": 0, "nitrogen": 0}, "nominal_atomic_percent": {"K": 1.71, "O": 65.81, "Si": 32.48}, "method": "One cell of this glass, which learned potentials quenched from the melt and DFT then relaxed. One cell's values scatter about the glass's. Springs kept the hot anions from pairing. So fast a quench leaves more disorder than a real glass has, and the composition may really crystallise or unmix. VASP then calculated the cells in r²SCAN+rVV10 at one k-point, without spin. A cell counts as relaxed if no force is over 0.15 eV/Å. A learned potential proposes how the ions follow a strain or a field, and directions in which it slides are pinned. That can leave one cell's modulus a fifth too high. The moduli are Voigt's averages, an upper bound. Neighbours are counted within 1.32 times the cation's usual distance to its three nearest anions, and their means are over the cations. The mean bond length averages each kind of bond's median. The formation energy is from the elements' crystals and molecules, whose runs had their own cutoff and k-meshes, with no correction. The electrons' responses are plain r²SCAN's. The spectrum is of independent electrons on a finer mesh, with the empty bands raised by HSE06's shift. Tauc's line is fitted where α is 30,000 to 200,000 per cm, and no gap is given where it ends well below the cells' lowest transitions. The index is at 633 nm, from ε∞ in a finite field, with that spectrum's dispersion.", "check_against_measurements": {"summary": "Against measurements on dense films and bulk glasses of oxides and oxynitrides, this method's mean error, and its root-mean-square error in a change, were: density 1% low and 5% (45 cases); Young's modulus 18% low and 21% (29 cases); index 1% high and 3% (34 cases); dielectric constant κ 3% low and 37% (76 cases); Tauc gap 13% low and 23% (31 cases, and 1 with no value). Over amorphous materials of all sorts, they were 1% high and 2% for 50 bond lengths, and 1% high and 13% for 53 coordination numbers. No formation energy or thermal conductivity was compared.", "properties": {"density": {"bar": "met", "least_change_taken_as_resolved": "12%"}, "Young's modulus": {"bar": "missed, with an error in a change of 21% (23% among films), against a bar of 11% and 64% for predicting no change", "least_change_taken_as_resolved": "26%"}, "refractive index": {"bar": "missed, with an error in a change of 4.1% among films, against a bar of 3.5% and 19% for predicting no change", "least_change_taken_as_resolved": "7%"}, "dielectric constant κ": {"bar": "missed, with an error in a change of 37% (45% among films), against a bar of 15% and 90% for predicting no change", "least_change_taken_as_resolved": "57%"}, "Tauc gap": {"bar": "missed, with an error in a change of 23%, against a bar of 9% and 39% for predicting no change", "least_change_taken_as_resolved": "26%"}, "mean bond length": {"bar": "missed, with an error in a change of 2.7% among films, against a bar of 2% and 22% for predicting no change", "least_change_taken_as_resolved": "4%"}, "mean coordination number": {"bar": "missed, with an error in a change of 13% (15% among films), against a bar of 10% and 69% for predicting no change", "least_change_taken_as_resolved": "17%"}}}, "atoms_in_the_cell": {"O": 66, "Si": 33}, "density_g_per_cm3": 2.281, "youngs_modulus_gpa": 65.097, "mean_coordination": 4.0, "mean_bond_length_angstrom": 1.621, "formation_energy_ev_per_atom": -2.965, "bulk_modulus_gpa": 28.68, "shear_modulus_gpa": 29.017, "failures": [], "structure_from_the_learned_potential": {"cubic_cell_side_angstrom": 11.332, "positions_angstrom": {"O": [[0.123, 1.228, 4.479], [2.143, 9.719, 6.77], [5.824, 8.677, 8.45], [2.13, 7.407, 2.311], [4.185, 3.102, 5.137], [11.018, 7.075, 3.053], [7.086, 8.813, 6.133], [10.757, 3.359, 6.015], [8.496, 2.64, 1.004], [4.613, 6.43, 1.553], [1.072, 4.964, 2.072], [8.437, 10.271, 4.437], [9.533, 6.194, 10.019], [6.804, 6.813, 11.124], [1.137, 5.089, 7.162], [6.57, 10.931, 9.474], [1.665, 2.594, 2.998], [2.457, 7.214, 6.218], [1.989, 6.933, 8.875], [6.858, 3.722, 5.073], [10.864, 5.799, 5.223], [10.436, 2.993, 2.731], [6.511, 0.915, 1.483], [6.75, 7.844, 2.216], [9.129, 1.327, 5.326], [7.301, 9.363, 0.139], [8.259, 4.438, 2.965], [10.491, 7.876, 8.283], [8.969, 0.59, 2.553], [11.019, 1.172, 7.276], [8.036, 7.231, 7.995], [2.592, 5.898, 11.298], [11.305, 10.327, 8.635], [2.463, 9.189, 4.229], [3.425, 9.594, 1.673], [9.777, 4.894, 0.915], [8.912, 9.715, 9.403], [4.357, 10.749, 7.888], [1.565, 2.72, 0.409], [6.97, 1.128, 3.991], [5.952, 3.175, 2.689], [3.687, 5.401, 7.683], [9.877, 5.336, 7.6], [3.11, 0.553, 5.771], [4.998, 4.81, 11.004], [0.119, 6.841, 0.523], [4.367, 7.213, 10.096], [2.259, 8.607, 10.873], [6.039, 5.708, 3.613], [2.212, 11.308, 0.071], [4.349, 10.037, 10.437], [4.496, 7.95, 3.532], [0.265, 0.873, 1.613], [9.002, 7.479, 0.926], [0.305, 8.359, 5.341], [5.789, 6.634, 6.666], [0.293, 1.155, 10.077], [6.141, 5.665, 8.928], [5.567, 1.445, 6.078], [9.192, 7.826, 4.907], [9.445, 9.776, 6.798], [5.686, 3.872, 7.297], [2.049, 0.571, 8.216], [4.506, 1.038, 3.496], [8.505, 0.295, 11.195], [3.446, 4.024, 1.662]], "Si": [[9.265, 3.745, 1.904], [10.619, 1.764, 5.807], [0.469, 0.526, 8.566], [8.562, 9.162, 5.581], [4.233, 1.445, 5.066], [2.746, 7.179, 10.278], [2.947, 11.061, 7.168], [9.46, 6.628, 8.474], [0.224, 1.833, 2.966], [7.827, 10.416, 10.362], [8.431, 0.504, 4.107], [2.294, 6.178, 7.464], [5.656, 3.071, 5.934], [3.065, 9.915, 0.102], [5.289, 5.395, 7.594], [5.242, 10.082, 9.069], [5.516, 6.971, 2.772], [10.994, 4.868, 6.521], [10.679, 7.27, 4.616], [8.136, 1.08, 1.217], [3.123, 8.554, 2.896], [5.915, 1.557, 2.852], [1.872, 8.617, 5.63], [10.032, 9.43, 8.266], [7.465, 7.9, 0.775], [1.083, 1.158, 0.195], [6.672, 7.831, 7.344], [9.93, 6.351, 0.234], [6.774, 4.275, 3.561], [5.592, 6.165, 10.324], [0.795, 6.561, 1.98], [3.884, 5.251, 0.745], [1.898, 3.601, 1.762]]}}, "structure_relaxed_by_dft": {"cubic_cell_side_angstrom": 11.302, "positions_angstrom": {"O": [[0.114, 1.191, 4.474], [2.114, 9.703, 6.763], [5.798, 8.642, 8.43], [2.141, 7.392, 2.316], [4.174, 3.102, 5.127], [10.983, 7.069, 3.031], [7.048, 8.797, 6.112], [10.739, 3.339, 5.984], [8.48, 2.652, 0.989], [4.616, 6.402, 1.576], [1.08, 4.955, 2.093], [8.404, 10.246, 4.41], [9.512, 6.177, 9.989], [6.806, 6.783, 11.109], [1.125, 5.073, 7.147], [6.56, 10.912, 9.422], [1.668, 2.574, 3.014], [2.447, 7.199, 6.204], [1.984, 6.914, 8.86], [6.85, 3.701, 5.079], [10.834, 5.783, 5.197], [10.418, 2.978, 2.728], [6.48, 0.939, 1.44], [6.747, 7.836, 2.218], [9.086, 1.333, 5.296], [7.267, 9.347, 0.127], [8.254, 4.431, 2.975], [10.471, 7.836, 8.233], [8.934, 0.594, 2.525], [10.966, 1.16, 7.263], [8.009, 7.209, 7.968], [2.597, 5.868, 11.285], [11.282, 10.291, 8.617], [2.452, 9.181, 4.226], [3.435, 9.58, 1.673], [9.766, 4.901, 0.928], [8.89, 9.663, 9.372], [4.338, 10.717, 7.853], [1.552, 2.713, 0.425], [6.934, 1.135, 3.952], [5.936, 3.198, 2.68], [3.674, 5.378, 7.672], [9.832, 5.3, 7.567], [3.078, 0.564, 5.746], [5.009, 4.781, 10.997], [0.147, 6.828, 0.508], [4.364, 7.184, 10.084], [2.257, 8.582, 10.858], [6.045, 5.713, 3.645], [2.211, 11.281, 0.064], [4.346, 10.014, 10.406], [4.497, 7.949, 3.542], [0.265, 0.85, 1.617], [9.004, 7.492, 0.911], [0.29, 8.342, 5.325], [5.77, 6.596, 6.641], [0.276, 1.156, 10.058], [6.134, 5.645, 8.907], [5.546, 1.413, 6.045], [9.146, 7.798, 4.887], [9.421, 9.748, 6.769], [5.666, 3.835, 7.3], [2.037, 0.589, 8.197], [4.471, 1.053, 3.457], [8.495, 0.301, 11.143], [3.448, 3.994, 1.68]], "Si": [[9.253, 3.743, 1.904], [10.577, 1.746, 5.792], [0.457, 0.527, 8.55], [8.525, 9.141, 5.557], [4.205, 1.443, 5.033], [2.742, 7.151, 10.266], [2.927, 11.043, 7.146], [9.43, 6.598, 8.44], [0.228, 1.809, 2.968], [7.811, 10.39, 10.316], [8.392, 0.506, 4.077], [2.284, 6.16, 7.448], [5.645, 3.043, 5.93], [3.065, 9.894, 0.103], [5.274, 5.364, 7.581], [5.228, 10.059, 9.033], [5.517, 6.963, 2.789], [10.96, 4.847, 6.491], [10.637, 7.253, 4.593], [8.109, 1.093, 1.187], [3.123, 8.547, 2.899], [5.882, 1.575, 2.812], [1.854, 8.601, 5.621], [10.012, 9.393, 8.235], [7.458, 7.893, 0.774], [1.075, 1.151, 0.2], [6.643, 7.804, 7.318], [9.922, 6.348, 0.23], [6.77, 4.276, 3.574], [5.594, 6.138, 10.309], [0.805, 6.552, 1.977], [3.89, 5.221, 0.766], [1.895, 3.588, 1.781]]}}, "run_times": ["melt and quench on the learned potential PET-MAD-S 1.6 (with VASP's single points, to correct its pressure), 4 runs (99 to 102 atoms): 3,650 to 4,857 s each on 4 vCPUs (Intel Xeon).", "r²SCAN+rVV10 relaxation in VASP, 6 runs (99 to 102 atoms): 294 to 1,036 s each on 16 vCPUs (AMD EPYC, Intel Xeon).", "r²SCAN response to a field in VASP, 4 runs (99 to 102 atoms): 827 to 2,275 s each on 16 vCPUs (AMD EPYC, Intel Xeon).", "r²SCAN+rVV10 force constants in VASP, 4 runs (99 to 102 atoms): 546 to 1,060 s each on 16 vCPUs (AMD EPYC, Intel Xeon).", "r²SCAN+rVV10 elastic constants in VASP, 6 runs (99 to 102 atoms): 602 to 1,216 s each on 16 vCPUs (AMD EPYC, Intel Xeon).", "HSE06 levels in VASP, 4 runs (99 to 102 atoms): 137 to 209 s each on 16 vCPUs (AMD EPYC, Intel Xeon).", "r²SCAN optical spectrum in VASP, 4 runs (99 to 102 atoms): 379 to 1,182 s each on 16 vCPUs (AMD EPYC, Intel Xeon).", "melt and quench on the learned potential PET-MAD-S 1.6, 2 runs (99 atoms): 3,939 to 9,451 s each on 4 vCPUs (AMD EPYC, Intel Xeon).", "r²SCAN response to a field in VASP (again, by damped steps, as the Born charges had missed their sum rule) (99 atoms): 2,559 s on 16 vCPUs (AMD EPYC)."]}